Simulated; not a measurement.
{"formula": "DyNiIn2", "space_group": "Cmcm", "property": "orbital make-up of the electronic states", "method": {"name": "r²SCAN, with Löwdin's projections of the states", "program": "our DFT code", "known_error": "In our tests on 61 crystals, our DFT code and VASP agreed within 0.05 eV on a centre and 1 point on a share nine times in ten, but another choice of orbitals often changes a share by 10 to 60% of itself, and typically moves a centre by 0.1 eV, or by 0.3 for an early metal's d and 0.7 for a metal's p."}, "notes": ["Our DFT code projects the states on free atoms' orbitals, made orthogonal by Löwdin's method, and our own script averages over energy, so counts and shares are approximate.", "A shell's centre is the mean energy of the middle 80% of its filled states, over all its element's atoms, and its marks are the means around their 10% and 90% points. Its count includes its share of the bonds, so a formally empty shell has one too.", "Energies are from the Fermi level, and states are counted down to −12 eV, or −17 for Dy 5d, In 5s and In 5p. A shell may have gaps between its marks, so its centre is a mean and needn't be a level. Weight in a distant band can pull a mark far out, and the centre too.", "Densities of states are of both spins, and are converged to about 5%, except beside narrow peaks and in dips. Those at the Fermi level are averaged over about 0.1 eV, so beside a steep edge they take in its tail.", "The rest of the states lies in shells that aren't named, such as most elements' outer s, or in no orbital, as between the atoms. Most metals' empty p shells aren't projected on, so their neighbours' counts and shares take in part of that weight.", "The d shell of Dy is wide enough to take in part of the neighbours' states, so its weight in the filled states and at the Fermi level can be too high.", "These states are calculated without spin–orbit coupling, which would split In 5p.", "The remaining notes are on the crystal's structure and ground state.", "Dy is calculated as trivalent, with its 4f electrons held in the core, so their moment and levels are left out. Its PAW file is pslibrary's, regenerated with an added f projector that was set by agreement with VASP."], "structure": {"cell": {"a": 4.305, "b": 10.418, "c": 7.29}, "sites": [["Dy", "4c", 0, 0.0678, 0.25], ["Ni", "4c", 0, 0.788, 0.25], ["In", "8f", 0, 0.3558, 0.0492]], "relaxed_in": "r²SCAN", "starting_structure": "a calculated one from the Materials Project"}, "values": {"filled_shells": {"Dy 5d": {"electrons_per_atom": 2.2, "centre_eV": -2.25, "lower_mark_eV": -6.2, "upper_mark_eV": -0.3}, "Ni 3d": {"electrons_per_atom": 8.9, "centre_eV": -1.71, "lower_mark_eV": -2.6, "upper_mark_eV": -1.0}, "In 5s": {"electrons_per_atom": 1.1, "centre_eV": -6.04, "lower_mark_eV": -8.5, "upper_mark_eV": -2.3}, "In 5p": {"electrons_per_atom": 2.3, "centre_eV": -2.87, "lower_mark_eV": -6.8, "upper_mark_eV": -0.5}}, "states_at_the_fermi_level_per_eV_per_atom": 0.42, "mean_states_per_eV_per_atom_in_ranges_from_the_fermi_level": {"−1.5 to 0 eV": 0.87, "−0.3 to 0 eV": 0.56, "0 to 0.3 eV": 0.33, "0 to 1.5 eV": 0.44}, "shares_at_the_fermi_level_percent": {"Dy 5d": 40, "In 5p": 31, "Ni 3d": 19, "In 5s": 3, "the rest": 7}, "states_at_the_fermi_level_per_eV_per_atom_of_its_element": {"Dy 5d": 0.67, "Ni 3d": 0.31, "In 5s": 0.025, "In 5p": 0.26}}, "ground_state": {"method": "r²SCAN", "program": "our DFT code", "energy_above_hull_meV_per_atom": 0, "magnetic_order_without_4f_moments": "none"}, "notes_on_the_results": {"notes": ["Within 1.5 eV of the Fermi level the density of states, per eV and atom and averaged over about 0.1 eV, is highest (2.32) at the lower end of that range. Within 1.5 eV of the Fermi level it is lowest (0.27) at +0.50 eV."]}, "run_times": {"this_property": ["Our DFT code, r²SCAN single point with density of states (8 atoms, 405 k-points, 2,601-point k-mesh for the density of states): 31 s on 16 vCPUs (AMD EPYC)."]}}